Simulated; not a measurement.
{"formula": "Tl2BaNp3O12", "space_group": "C2/m", "property": "orbital make-up of the electronic states", "method": {"name": "r²SCAN+U (U = 1 eV on Np), with Löwdin's projections of the states", "program": "dft", "known_error": "We haven't tested it with a U on an f shell, and without a U another choice of orbitals often changes a share by 10 to 60% of itself, and typically moves a centre by 0.1 eV, or by 0.3 for an early metal's d and 0.7 for a metal's p."}, "notes": ["The DFT code projects the states on free atoms' orbitals, made orthogonal by Löwdin's method, and our own script averages over energy, so counts and shares are approximate.", "A shell's centre is the mean energy of the middle 80% of its filled states, over all its element's atoms, and its marks are the means around their 10% and 90% points. Its count includes its share of the bonds, so a formally empty shell has one too.", "What a shell has below the lowest energy that is counted, as in the 2s bands of N, O and F, is left out, so its count can be short.", "Energies are from the valence-band top, and states are counted down to −12 eV, or −17 for Tl 6s and Ba 5p. A shell may have gaps between its marks, so its centre is a mean and needn't be a level. Weight in a distant band can pull a mark far out, and the centre too.", "The U lowers the filled states of the shell that it acts on and raises the empty ones, so these figures depend on its size.", "In reality the 5f states of Np are much changed by spin–orbit coupling and by correlation, which are left out, so their figures are only a rough guide.", "The shares of the highest filled and the lowest empty state are means over any states that are degenerate with them. Those within 0.3 eV can differ, since a flatter band nearby can outweigh that state.", "The rest of the states lies in shells that aren't named, such as most elements' outer s, or in no orbital, as between the atoms. Most metals' empty p shells aren't projected on, so their neighbours' counts and shares take in part of that weight.", "The empty d shell of Ba is projected on for the shares, and not for the counts.", "The d shells of Ba and Np are wide enough to take in part of the neighbours' states, so their weight in the filled states can be too high.", "These states are calculated without spin–orbit coupling, which would split Ba 5p and Tl 6p.", "The remaining notes are on the crystal's structure and ground state.", "The ground state's moments on neptunium are the spins alone, without the orbital moments that spin–orbit coupling brings. The real moments on neptunium, and their order, may be quite different, or they may vanish.", "With spin–orbit coupling a gap in r²SCAN+U is usually too narrow, so it needn't be nearer the real one than the gap without.", "r²SCAN+U can choose the wrong magnetic order, or give one to a crystal that really has none.", "With a U, an order of the f orbitals can distort a crystal far more than it really does."], "caution": "The crystal's structure or ground state is in some doubt; see the notes after the results.", "values": {"filled_shells": {"Tl 6s": {"electrons_per_atom": 1.9, "centre_eV": -2.99, "lower_mark_eV": -4.9, "upper_mark_eV": -1.0}, "Tl 6p": {"electrons_per_atom": 0.4, "centre_eV": -2.8, "lower_mark_eV": -4.5, "upper_mark_eV": -0.8}, "Ba 5p": {"electrons_per_atom": 5.9, "centre_eV": -10.88, "lower_mark_eV": -11.0, "upper_mark_eV": -9.8}, "Np 6d": {"electrons_per_atom": 1.7, "centre_eV": -3.59, "lower_mark_eV": -4.6, "upper_mark_eV": -2.3}, "Np 5f": {"electrons_per_atom": 3.5, "centre_eV": -2.15, "lower_mark_eV": -3.4, "upper_mark_eV": -0.4}, "O 2p": {"electrons_per_atom": 4.5, "centre_eV": -2.46, "lower_mark_eV": -4.1, "upper_mark_eV": -0.7}}, "shares_within_0.3_eV_of_the_valence_band_top_percent": {"O 2p": 59, "Np 5f": 27, "Tl 6s": 8, "Tl 6p": 1, "the rest": 6}, "shares_within_0.3_eV_of_the_conduction_band_bottom_percent": {"Np 5f": 98, "O 2p": 2}, "shares_of_the_highest_filled_state_percent": {"O 2p": 60, "Np 5f": 22, "Tl 6s": 10, "the rest": 8}, "shares_of_the_lowest_empty_state_percent": {"Np 5f": 99}, "other_spins_edge_below_the_valence_band_top_eV": 0.1, "other_spins_edge_above_the_conduction_band_bottom_eV": 0.01, "top_and_bottom_have_opposite_spins": false}, "structure": {"cell": {"a": 12.302, "b": 8.078, "c": 7.336, "beta": 118.43}, "sites": [["Tl", "4i", 0.3777, 0, 0.5984], ["Ba", "2a", 0, 0, 0], ["Np", "2c", 0, 0, 0.5], ["Np", "4e", 0.25, 0.25, 0], ["O", "4i", 0.1324, 0, 0.4473], ["O", "4i", 0.2609, 0, 0.1044], ["O", "8j", 0.0831, 0.1864, 0.746], ["O", "8j", 0.1624, 0.2945, 0.1388]], "relaxed_in": "r²SCAN+U (U = 1 eV on Np)", "starting_structure": "a calculated one from the Alexandria database"}, "ground_state": {"method": "r²SCAN+U", "program": "dft", "energy_above_hull_meV_per_atom": 102, "magnetic_order": "ferromagnetic", "kind_of_order_is_decided_in_this_method": false}, "notes_on_the_results": {"notes": ["The highest energy at which Ba 5p holds most of the states is −10.74 eV, and the next band begins 0.95 eV above that.", "The remaining notes are on the crystal's structure and ground state.", "The crystal's relaxation began in space group R-3m with 18 atoms in the primitive cell, and didn't keep that symmetry.", "The magnetic order is undecided, since the lowest states are too close to rank with confidence. The spins lie 7.3 Å or more apart and hardly couple, so they would be paramagnetic at all but the lowest temperatures.", "The electrons with a U may settle in several states, and this is the lowest that a search found in this cell."]}, "run_times": {"this_property": ["r²SCAN+U single point with density of states, 2 runs (18 atoms, 4×4×4 k-mesh, 9×9×9 k-mesh for the density of states, spin-polarised): 2.1 to 2.4 min each on 16 vCPUs (Intel Xeon).", "Of these, the runs added for the analysis of the shells (methods run: r²SCAN+U) used 34 vCPU-minutes.", "Of these, the runs added for the analysis of the band edges (methods run: r²SCAN+U) used 38 vCPU-minutes.", "A calculation may also rest on runs that weren't added for it."]}}